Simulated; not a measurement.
{"formula": "Ru2CrSi", "space_group": "Fm-3m", "property": "band gap", "method": {"name": "HSE06, without phonons or spin–orbit coupling", "program": "dft", "known_error": "In our tests on 44 magnetic insulators of 3d metals, HSE06 missed the measured gap, mostly an edge of absorption, by 0.7 eV on average, and was usually too wide."}, "notes": ["Whether the gap is direct is judged in the zone of the magnetic cell, which is 4 times as large as the crystal's primitive cell and folds its bands.", "HSE06 can open a false gap in a magnetic chalcogenide, pnictide or intermetallic compound of V, Cr, Fe, Co or Ni that is really a metal, or make a real gap far too wide: in one of our tests three times the measured one.", "The remaining notes are on the crystal's structure and ground state.", "r²SCAN can choose the wrong magnetic order, or give one to a crystal that really has none."], "structure": {"cell": {"a": 5.879}, "sites": [["Ru", "8c", 0.25, 0.25, 0.25], ["Cr", "4a", 0, 0, 0], ["Si", "4b", 0.5, 0.5, 0.5]], "relaxed_in": "r²SCAN", "starting_structure": "a calculated one from the Materials Project"}, "values": {"band_gap_eV": 0.57, "gap_type": "direct", "least_direct_gap_eV": 0.57}, "ground_state": {"method": "r²SCAN", "program": "dft", "energy_above_hull_meV_per_atom": 0, "band_gap_eV": 0.32, "magnetic_order": "antiferromagnetic"}, "run_times": {"this_property": ["HSE06 single point with band energies (16 atoms, 32 k-points, bands at 4 k-points, spin-polarised): 47 s on 16 vCPUs (AMD EPYC).", "HSE06 single point (16 atoms, 32 k-points, spin-polarised): 98 s on 16 vCPUs (AMD EPYC).", "Together these used 39 vCPU-minutes."]}}